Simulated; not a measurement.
{"formula": "Rb3YAc2Se6", "space_group": "C2/m", "property": "Bader charges", "method": {"name": "r²SCAN+rVV10, with Bader's analysis of the density", "program": "our DFT code", "known_error": "In our tests on over 100 crystals, our DFT code's and VASP's mean charges of an element differed by 0.01 e in the median, and by about 0.3 e at most, in perchlorates, where our DFT code's match a calculation with all the electrons."}, "notes": ["A Bader charge is not an oxidation state: in a salt it's usually smaller, and in an alloy it also counts how the atoms share the space.", "Our own script averages the atoms' charges, and gives any maximum of the density on a bond between two like atoms of a non-metal or metalloid to those atoms.", "The values leave out spin–orbit coupling.", "The remaining notes are on the crystal's structure and ground state.", "The gap in r²SCAN+rVV10 is typically 20 to 30% too narrow, by our tests.", "With spin–orbit coupling a gap in r²SCAN+rVV10 is usually too narrow, so it needn't be nearer the real one than the gap without."], "values": {"mean_charges_e": {"Rb": 0.79, "Y": 1.99, "Ac": 2.0, "Se": -1.39}, "mean_basin_volumes_Å3": {"Rb": 29.3, "Y": 15.9, "Ac": 26.0, "Se": 42.0}}, "structure": {"cell": {"a": 7.717, "b": 13.367, "c": 8.317, "beta": 108.09}, "sites": [["Rb", "2a", 0, 0, 0], ["Rb", "4g", 0, 0.3305, 0], ["Y", "2d", 0, 0.5, 0.5], ["Ac", "4h", 0, 0.1665, 0.5], ["Se", "4i", 0.2546, 0, 0.7064], ["Se", "8j", 0.2261, 0.3427, 0.706]], "relaxed_in": "r²SCAN+rVV10", "starting_structure": "a calculated one from the Alexandria database"}, "ground_state": {"method": "r²SCAN+rVV10", "program": "our DFT code", "energy_above_hull_meV_per_atom": 14, "magnetic_order": "none"}, "run_times": {"this_property": ["Our DFT code, r²SCAN+rVV10 single point with Bader charges (12 atoms, 100 k-points): 33 s on 16 vCPUs (Intel Xeon)."]}}